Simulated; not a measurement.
{"formula": "Sr2Rh4SnBi3", "space_group": "P-4m2", "property": "Mössbauer parameters", "of": {"nucleus": "119Sn"}, "method": {"name": "r²SCAN", "program": "dft", "known_error": "In our tests its isomer shifts missed 27 measured ones by 0.12 mm/s on average, and its splittings were typically a quarter off, and too large for tin(II)."}, "notes": ["The parameters are for atoms at rest. Velocities are for the γ ray of 23.87 keV. The splitting has the sign of eQVzz, for the excited level's tabulated quadrupole moment Q of −132 mb (Stone, IAEA, INDC(NDS)-0833, 2021).", "The hyperfine field rests on the calculated magnetic order, leaves out its orbital and dipolar parts, and isn't given as a value. At Sb in Pd₂MnSb it was 15% too large (Phys. Rev. C 13, OSTI 7362589).", "The isomer shift is against CaSnO₃ or SnO₂, from the density at the nucleus by a straight line that is fitted to the measured shifts of 27 sites. How well it ranks similar crystals hasn't been tested.", "Spin–orbit coupling is left out, which can move the gradients at and beside Sn and Bi. In our tests it moved some heavy elements' by next to nothing, and Bi's in Bi₂Se₃ by over half.", "The gradients are those of the magnetic state, whose order, uneven filling of the orbitals or slight distortion can give a site a gradient or an asymmetry that the structure's symmetry forbids.", "The remaining notes are on the crystal's structure and ground state.", "The magnetic orders were compared without spin–orbit coupling, which is strong on Rh, and can change which is lowest."], "caution": "The crystal's structure or ground state is in some doubt; see the notes after the results.", "structure": {"cell": {"a": 4.638, "c": 10.94}, "sites": [["Sr", "2g", 0, 0.5, 0.2487], ["Rh", "1a", 0, 0, 0], ["Rh", "1b", 0.5, 0.5, 0], ["Rh", "2g", 0, 0.5, 0.6247], ["Sn", "1c", 0.5, 0.5, 0.5], ["Bi", "1d", 0, 0, 0.5], ["Bi", "2g", 0, 0.5, 0.8708]], "relaxed_in": "r²SCAN", "starting_structure": "a calculated one from the Alexandria database"}, "values": {"sites": {"Sn": {"isomer_shift_mm_per_s": 1.79, "quadrupole_splitting_mm_per_s": 1.02, "Vzz_1e21_V_per_m2": -12.3, "asymmetry": 0, "Vzz_axis": "along c", "contact_hyperfine_field_T": null}}}, "ground_state": {"method": "r²SCAN", "program": "dft", "energy_above_hull_meV_per_atom": 43, "magnetic_order": "ferromagnetic", "kind_of_order_is_decided_in_this_method": false}, "notes_on_the_results": {"notes": ["At Sn the calculation gives a contact hyperfine field of −0.2 T, counted as positive along the crystal's net spin moment.", "By Löwdin's projections, Sn's valence shell holds 1.37 s and 2.66 p electrons, of which the p orbital along the axis of Vzz holds 1.04 electrons, and the two across it 0.81 each on average. These counts move charge from anions to cations, so they compare only between sites with like neighbours, and to about 0.03 electron. In our tests such counts followed large changes of a gradient, but not always those of about 10%. In a few test crystals an s electron was worth about +3.6 mm/s of shift, and a p electron −0.4.", "The remaining notes are on the crystal's structure and ground state.", "The magnetic order is undecided, since the lowest states are too close to rank with confidence. DFT often gives a metal weak moments that the real one lacks, so this one's may not be real."]}, "run_times": {"this_property": ["r²SCAN single point with electric field gradients, 2 runs (10 atoms, spin-polarised): 65 s (784 k-points) and 1.8 min (1,620 k-points) on 16 vCPUs (AMD EPYC).", "r²SCAN single point (10 atoms, 512 k-points, spin-polarised): 50 s on 16 vCPUs (AMD EPYC).", "Together these used 59 vCPU-minutes."]}}